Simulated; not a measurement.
{"formula": "Sr3Sc2O5Se", "space_group": "P4/mmm", "property": "relaxed structure and formation energy", "method": {"name": "r²SCAN", "program": "dft", "known_error": "On oxides and halides in our tests, it missed measured formation enthalpies by 0.07 eV per atom and volumes by 1% on average. Its competing phases and elements may have used any of our builds. Put on one zero, their energies agreed within 0.13 meV per atom in nine of ten, but about one magnetic run in fifty ended in another state."}, "notes": ["A learned potential took the relaxation's first steps, and DFT finished it. No distortion of lower symmetry was looked for, except any that an order of spins or orbitals brings, so the crystal may be unstable against one.", "The hull is built from a list of measured and predicted phases of these elements, in the same method. Most of those were relaxed by a learned potential and then loosely by DFT, which in a few left the potential's cell as it was.", "In our tests the cohesive energies of 22 transition metals missed by 0.4 eV per atom on average, and a compound carries its elements' errors in proportion.", "A label such as Sr1 counts that element's sites, in the structure's order.", "Our list of phases has no other structure of this formula, so none was compared.", "The gap in r²SCAN is typically 20 to 30% too narrow, by our tests."], "values": {"formation_energy_eV_per_atom": -3.267, "energy_above_hull_meV_per_atom": 27, "cohesive_energy_eV_per_atom": 6.01, "band_gap_eV": 3.68, "gap_is_direct": false, "least_direct_gap_eV": 3.7, "density_g_per_cm3": 4.65, "volume_Å3_per_atom": 16.6, "magnetic_order": "none", "dimensions_of_bonding": 3, "is_polar": false, "nearest_neighbours_Å": {"Sc–O": 1.97, "Sr–O": 2.53, "Sr–Se": 3.37}, "neighbours": {"Sr1": "12 O (4 at 2.89 and 8 at 3.02 Å) [SrO₁₂ cuboctahedron]", "Sr2": "4 O at 2.53 Å, 4 Se at 3.37 Å and 4 Sc at 3.38 Å [SrO₄Se₄ square antiprism]", "Sc": "5 O (1 at 1.97 and 4 at 2.06 Å), 8 Sr (4 at 3.38 and 4 at 3.50 Å) and 1 Se at 3.49 Å", "O1": "2 Sc at 1.97 Å (180° apart) and 4 Sr at 2.89 Å", "O2": "2 Sc at 2.06 Å (166° apart) and 4 Sr (2 at 2.53 and 2 at 3.02 Å)", "Se": "8 Sr at 3.37 Å and 2 Sc at 3.49 Å"}, "shortest_distances_of_other_pairs_Å": {"Sr–Sr": 3.48, "Sc–Sc": 3.95}, "lowest_mixture_of_other_formulas": [{"formula": "SrSc2O4", "space_group": "Pnma", "share_of_atoms": 0.636, "formation_energy_eV_per_atom": -3.647, "structure_is_from": "the Materials Project"}, {"formula": "SrO", "space_group": "Fm-3m", "share_of_atoms": 0.182, "formation_energy_eV_per_atom": -2.976, "structure_is_from": "the Materials Project"}, {"formula": "SrSe", "space_group": "Fm-3m", "share_of_atoms": 0.182, "formation_energy_eV_per_atom": -2.376, "structure_is_from": "the Materials Project"}], "energy_above_that_mixture_meV_per_atom": 27}, "structure": {"cell": {"a": 4.089, "c": 10.923}, "sites": [["Sr", "1a", 0, 0, 0], ["Sr", "2g", 0, 0, 0.3407], ["Sc", "2h", 0.5, 0.5, 0.1806], ["O", "1c", 0.5, 0.5, 0], ["O", "4i", 0, 0.5, 0.2038], ["Se", "1d", 0.5, 0.5, 0.5]], "relaxed_in": "r²SCAN", "before_relaxation": {"source": "a calculated one, made by putting other elements into a structure from the Materials Project or the Crystallography Open Database and relaxing it with the learned potential PET-OMat", "space_group": "P4/mmm", "cell": {"a": 4.117, "c": 11.057}, "sites": [["Sr", "1a", 0, 0, 0], ["Sr", "2g", 0, 0, 0.3406], ["Sc", "2h", 0.5, 0.5, 0.18], ["O", "1c", 0.5, 0.5, 0], ["O", "4i", 0, 0.5, 0.204], ["Se", "1d", 0.5, 0.5, 0.5]]}}, "notes_on_the_results": {"notes": ["Through its 12 O, Sr1 shares faces with 6 Sr and 8 Sc, and corners with 12 Sr. Through its 4 O and 4 Se, Sr2 shares faces with 6 Sr and 4 Sc, edges with 4 Sr, and corners with 12 Sr and 4 Sc. Through its 5 O and 1 Se, Sc shares faces with 8 Sr, and corners with 4 Sr and 6 Sc (Sc–O/Se–Sc 166 to 180°).", "The formation energy is relative to fcc Sr (ferromagnetic in r²SCAN, unlike the real metal; the moments lower that metal by about 8 meV per Sr atom), hcp Sc (ferromagnetic in r²SCAN, unlike the real metal; the moments lower that metal by about 40 meV per Sc atom), O₂ molecules and trigonal Se.", "No moments survive from a start with parallel spins.", "The band gap is indirect, from X to Γ. The least direct gap lies at Γ."]}, "run_times": {"relaxation_and_ground_state": ["The learned potential PET-MAD, first guess at the structure, which DFT may not use (11 atoms): 10 s on 4 vCPUs (Intel Xeon).", "r²SCAN single point, 2 runs (11 atoms): 17 s (196 k-points) and 18 s (64 k-points, spin-polarised) on 4 vCPUs (Intel Xeon).", "r²SCAN relaxation (11 atoms, 64 k-points, 5 steps): 18 s on 4 vCPUs (Intel Xeon).", "r²SCAN single point with band energies, 2 runs (11 atoms, 64 k-points): 15 s (bands at 14 k-points) and 25 s (bands at 59 k-points) on 4 vCPUs (Intel Xeon).", "Together these used 6.9 vCPU-minutes."]}}